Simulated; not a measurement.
{"formula": "MgIn2S4", "space_group": "Imma", "property": "relaxed structure and ground state", "method": {"name": "LAK", "program": "VASP 6.6.1", "in_general": "The crystal is relaxed with density functional theory in VASP, a plane-wave PAW code, using LAK, a meta-GGA functional, with spin. DFT starts from a learned potential's guess (PET-MAD or PET-OMat) where that lies near the starting structure, and from the starting structure too where the guess goes far. A few collinear magnetic orders are tried wherever a moment survives, and the relaxation keeps the starting symmetry unless such an order lowers it. All this is at 0 K, for perfectly ordered crystals, without zero-point energy, spin–orbit coupling, a Hubbard U or long-range dispersion forces. VASP gives the energies, forces and stresses, and our own optimiser moves the atoms and the cell, with the stress corrected for the finite cutoff.", "caveats": ["The real crystal is a cubic spinel that is mostly inverse, with Mg and In mixed on the octahedral sites. This is an ordered model of the wholly inverse one, in Imma, whose a and b axes lie at 45° to the cube's."]}, "structure": {"cell": {"a": 7.714, "b": 7.629, "c": 10.811}, "sites": [["Mg", "4a", 0, 0, 0], ["In", "4c", 0.25, 0.25, 0.25], ["In", "4e", 0, 0.25, 0.6161], ["S", "8h", 0, 0.0119, 0.2404], ["S", "8i", 0.2277, 0.25, 0.0079]], "relaxed_in": "LAK", "starting_structure": "a guess, made by putting its elements into the structure of NiFe2O4 from the Materials Project", "before_relaxation": {"space_group": "Imma", "cell": {"a": 7.584, "b": 7.587, "c": 10.657}, "sites": [["Mg", "4a", 0, 0, 0], ["In", "4c", 0.25, 0.25, 0.25], ["In", "4e", 0, 0.25, 0.6225], ["S", "8h", 0, 0.0135, 0.2477], ["S", "8i", 0.2404, 0.25, 0.0084]]}}, "values": {"volume_Å3_per_atom": 22.72, "density_g_per_cm3": 3.99, "formation_energy_eV_per_atom": -1.102, "band_gap_eV": 1.83, "least_direct_gap_eV": 1.83, "magnetic_order": "none"}, "notes_on_the_results": {"notes": ["Relaxed MgIn₂S₄: space group Imma, 14 atoms in the primitive cell, 22.72 Å³ per atom, 3.99 g/cm³", "Neighbours: Mg has 6 S (4 at 2.59 and 2 at 2.60 Å) [MgS₆ octahedron, angles 85 to 95°]. In1 has 6 S (2 at 2.62 and 4 at 2.65 Å) [InS₆ octahedron, angles 85 to 95°]. In2 has 4 S (2 at 2.49 and 2 at 2.53 Å) [InS₄ tetrahedron, angles 104 to 115°]. S1 has 3 In (1 at 2.53 and 2 at 2.65 Å) and 1 Mg at 2.60 Å. S2 has 2 In at 2.49 and 2.62 Å and 2 Mg at 2.59 Å. The shortest Mg–Mg distance is 3.81 Å, Mg–In 3.83 Å and In–In 3.86 Å.", "Formation energy: −1.102 eV per atom, from hcp Mg (space group P6_3/mmc), tetragonal In (space group I4/mmm) and orthorhombic S₈ (space group Fddd).", "Magnetism: no moments survive from a start with parallel spins.", "Band gap (LAK): 1.83 eV, direct, at Γ."]}, "run_times": {"this_calculation": ["The learned potential PET-MAD, first guess at the structure, which DFT may not use (14 atoms): 12 s on 4 vCPUs (Intel Xeon).", "VASP, LAK single point, 2 runs (14 atoms): 4.7 min (16 k-points, spin-polarised, light settings) and 6.7 min (72 k-points) on 4 vCPUs (Intel Xeon).", "The learned potential PET-OMat, finite-difference Hessian to precondition DFT's relaxation (14 atoms): 7 s on 4 vCPUs (AMD EPYC).", "VASP, LAK relaxation (14 atoms, 16 k-points, 3 steps): 3.3 min on 16 vCPUs (Intel Xeon).", "VASP, LAK single point with band energies (14 atoms, 3×3×3 k-mesh, bands at 87 k-points): 6.9 min on 16 vCPUs (Intel Xeon).", "Together these used 3.5 vCPU-hours."]}}